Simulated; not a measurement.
{"property": "XPS core-level shifts at a defect", "host": "quartz-type GeO₂", "formula": "GeO2", "space_group": "P3_121", "defect": "a vacancy of Ge next to a vacancy of O", "symbol": "v_Ge–v_O(-2)", "charge": -2, "series": ["Core-level shifts of the host's atoms around native defects in quartz-type GeO₂"], "method": "Every value is calculated by DFT, and not measured, in the plane-wave PAW program VASP 6.6.1. The cell has 126 sites, on a lattice from r²SCAN in our DFT code, with one mean-value k-point, a cutoff of 410 eV, a finer grid for the density than usual and the PAW files Ge_d_GW and O. The start is the lowest state of this charge in an earlier search of many sites, shapes and spins, in r²SCAN and HSE06. Its relaxation is in the meta-GGA r²SCAN, as a closed shell. That state's bonds, charges and core levels are used to choose at most three atoms, within 5.5 Å of the defect. On that structure, r²SCAN, the screened hybrid HSE06 and the GGA PBEsol give each one's binding energy as the difference of two total energies (ΔSCF), without and with a whole core hole. Its electron leaves the cell, the valence electrons relax, and the atoms and the other core electrons are held. The hole has no spin, and there is no spin–orbit coupling. Such an energy holds a constant of the PAW file, so only its shift is given, from a reference in the same supercell. Our own code aligns each cell with the perfect one by its far atoms' core levels, and takes out the potential of a charged defect's images, as Kumagai and Oba's point charges (Phys. Rev. B 89, 195205) in the crystal's calculated static permittivity. Bader charges are from critic2, with the smooth valence density summed in the whole density's basins, so they can differ from all-electron ones. The warm-ups start from neutral atoms' density, which in a charged cell draws a harmless warning from VASP's mixer (BRMIX).", "definitions": "A positive shift is to a higher binding energy. It's that between two peaks of one sample, with one Fermi level, in the limit of few defects. A defect that moves the Fermi level also moves all the peaks together, which isn't counted. A charged defect's own potential is counted, with no screening by free carriers or by a nearby defect of the other sign. The initial-state part is from the Kohn–Sham core level in the ground state, and the screening part is the rest, which is negative where the electrons screen the hole better than at the reference. The final state is the one that an SCF with a closed shell reached, and there are no satellites, widths or intensities. Few atoms lie beside a dilute defect, so a shift doesn't show that its peak could be seen. A small v is a vacancy.", "lab_check": "This method missed its lab check, whose mark was a mean miss of 25%. On 36 shifts of a host's atom with one or two known bonds changed, r²SCAN's mean miss was 0.63 eV, or 56% of the measured shifts' mean size (59% in HSE06 and 52% in PBEsol). Of the 34 that were measured at 0.3 eV or more, it gave 33 the right sign and 1 almost no shift, but it gave the smaller shift of Si–H in silicon the wrong sign. All are lines of O, C, Si, Ge or As, so no metal's line was checked, and none was measured at a lone defect in a bulk crystal. They are of the same bond at a surface, at an interface or in a film, where its strain, screening and charge differ. Our shift was too large in 13 of the 14 where our defect was charged (mostly O–H), and too small in 15 of the 22 where it was neutral. On 6 shifts between two forms of a guest, mostly in heavily doped or implanted samples, r²SCAN's mean miss was 2.55 eV (89%), with every sign right. Most of that miss is from two shifts in SiO₂ between forms of opposite charge, which it made about 2.5 times too large.", "known_error": "In our tests in r²SCAN, a cell about twice as large moved 35 shifts at 16 charged defects by a mean 0.02 eV (1.5% of their mean size) and at most 0.08, and 12 shifts at 6 neutral ones by a mean 0.04 eV (6%) and at most 0.15, at a deep defect in silicon. A cutoff of 600 eV with harder PAW files for the light elements moved 20 shifts by a mean 0.01 eV (0.7%). Like atoms' core levels in the perfect cells differ by up to 0.04 eV, and mostly by under 0.01, so a shift of under 0.1 eV means little. Searching 61 defects again, with three times the random moves, found a lower state at 7 of their 183 stable charges (4%).", "notes": ["In r²SCAN the core levels of the atoms far from v_Ge–v_O(-2) scatter by 0.18 eV, so its alignment is less sure, and any error in that moves all its shifts alike."], "lines": [{"line": "O 1s", "atom": "O8", "which": "the O whose bonds the defect changes most, or one of several such, which is on or near a site of its own, 2.0 Å from the nearest part of the defect", "neighbours_in_r²SCAN": "1 Ge at 1.68 Å", "Bader_charge_in_r²SCAN_e": -1.21, "against": "the line of O in the perfect crystal", "shift_eV": {"r²SCAN": -3.7, "HSE06": -3.82, "PBEsol": -3.59}, "agreement_between_methods": "The three methods agree on the sign. They span 0.23 eV, or 6% of their mean size.", "parts_in_r²SCAN_eV": {"initial_state": -3.28, "screening": -0.42}, "alignment_and_images_included_in_r²SCAN_eV": -0.99, "reference_sites_in_r²SCAN": [{"neighbours": "2 Ge at 1.75 to 1.76 Å", "Bader_charge_e": -1.26}]}, {"line": "Ge 2p", "atom": "Ge9", "which": "the Ge whose bonds the defect changes most, or one of several such, which is on or near a site of its own, 2.2 Å from the nearest part of the defect", "neighbours_in_r²SCAN": "5 O at 1.81 to 1.93 Å", "Bader_charge_in_r²SCAN_e": 2.56, "against": "the line of Ge in the perfect crystal", "shift_eV": {"r²SCAN": -1.07, "HSE06": -1.06, "PBEsol": -1.09}, "agreement_between_methods": "The three methods agree on the sign. They span 0.03 eV, or 3% of their mean size.", "parts_in_r²SCAN_eV": {"initial_state": -0.91, "screening": -0.16}, "alignment_and_images_included_in_r²SCAN_eV": -0.95, "reference_sites_in_r²SCAN": [{"neighbours": "4 O at 1.75 to 1.76 Å", "Bader_charge_e": 2.52}]}, {"line": "Ge 2p", "atom": "Ge17", "which": "of the Ge at and around the defect, the one with the largest initial-state shift, which is on or near a site of its own, 3.0 Å from the nearest part of the defect", "neighbours_in_r²SCAN": "4 O at 1.68 to 1.81 Å", "Bader_charge_in_r²SCAN_e": 2.42, "against": "the line of Ge in the perfect crystal", "shift_eV": {"r²SCAN": -2.02, "HSE06": -2.06, "PBEsol": -1.97}, "agreement_between_methods": "The three methods agree on the sign. They span 0.09 eV, or 4% of their mean size.", "parts_in_r²SCAN_eV": {"initial_state": -1.97, "screening": -0.05}, "alignment_and_images_included_in_r²SCAN_eV": -1.01, "reference_sites_in_r²SCAN": [{"neighbours": "4 O at 1.75 to 1.76 Å", "Bader_charge_e": 2.52}]}], "structure_in_r²SCAN": {"shape": "One O lies between the sites, with 2 Ge at 1.74 to 1.75 Å. One O lies between the sites, with 2 Ge at 1.75 Å. A 2-fold site of O is empty, 1.03 Å from the O and 3.80 Å from the O. A 2-fold site of O is empty, 1.85 Å from the O and 1.58 Å from the O. A 2-fold site of O is empty, 4.24 Å from the O and 1.28 Å from the O. A 4-fold site of Ge is empty, 5.95 Å from the O and 2.93 Å from the O. Those two atoms are 3.03 Å apart. Of the host's other atoms, these have drawn together: O–Ge from 3.39 to 1.74 Å and Ge–O from 3.63 to 1.92 Å.", "largest_force_eV_per_Å": 0.04, "nearest_and_most_shifted_atoms": {"columns": "atom, x, y and z (Å from the defect's middle), Bader charge (e), and initial-state shift (eV; Ge 2p and O 1s) from its own site in the perfect crystal, or for one of the defect's own atoms from its reference", "rows": ["O1 -1.239 -1.964 0.442 -1.31 -0.98", "O2 0.420 0.523 -0.071 -1.29 -1.04", "Ge3 1.241 1.442 1.176 +2.52 -0.93", "Ge4 -0.571 -0.798 -0.656 +2.55 -0.72", "O5 1.134 4.604 -0.561 -1.21 -1.83", "Ge6 -1.674 -3.468 1.234 +2.55 -0.75", "O7 2.277 2.813 0.905 -1.25 -1.65", "O8 2.959 3.063 -2.278 -1.21 -3.28", "Ge9 2.627 4.594 0.645 +2.56 -0.91", "O10 -1.971 -4.911 0.291 -1.27 -0.81", "Ge11 1.083 5.286 -2.167 +2.49 -1.02", "O12 0.061 1.718 2.477 -1.28 -1.02", "O13 0.334 -1.557 -1.958 -1.28 -0.88", "O14 -0.205 -3.951 2.050 -1.27 -0.94", "O15 -1.966 -0.016 -1.381 -1.26 -1.00", "O16 2.405 0.330 1.922 -1.25 -1.18", "Ge17 3.364 1.459 -2.584 +2.42 -1.97", "O18 3.232 0.319 -1.184 -1.26 -1.41", "O19 3.182 5.992 -0.393 -1.28 -1.54", "O20 4.400 4.377 1.372 -1.23 -1.65", "O21 2.181 5.458 2.171 -1.26 -1.39"]}, "primitive_cell_Å": ["4.9873 0.0000 0.0000", "-2.4936 4.3191 0.0000", "0.0000 0.0000 5.6746"], "supercell_matrix": [[0, 1, -2], [2, -1, 0], [-3, -2, 0]], "nearest_image_Å": 12.4}, "run_times": ["r²SCAN relaxation in VASP, with core levels and a triplet's single point (124 atoms): 3,268 s on 16 vCPUs (AMD EPYC).", "r²SCAN relaxation of the perfect cell in VASP, with core levels (126 atoms): 855 s on 16 vCPUs (AMD EPYC).", "r²SCAN single point in VASP, and its Bader charges in critic2, 2 runs (124 to 126 atoms): 270 to 512 s each on 16 vCPUs (AMD EPYC).", "r²SCAN single points without a core hole and with each, in VASP, from a semilocal warm-up, 3 runs (124 to 126 atoms): 599 to 1,122 s each on 16 vCPUs (AMD EPYC).", "HSE06 single point without a core hole, in VASP, from a semilocal warm-up, 2 runs (124 to 126 atoms): 991 to 1,327 s each on 16 vCPUs (AMD EPYC).", "HSE06 single point with a core hole, in VASP, from a semilocal warm-up, 5 runs (124 to 126 atoms): 1,037 to 1,567 s each on 16 vCPUs (AMD EPYC, Intel Xeon).", "PBEsol single points without a core hole and with each, in VASP, from a semilocal warm-up, 3 runs (124 to 126 atoms): 282 to 411 s each on 16 vCPUs (AMD EPYC).", "PBEsol single point without a core hole, in VASP, from a semilocal warm-up (126 atoms): 123 s on 16 vCPUs (AMD EPYC)."]}